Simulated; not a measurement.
{"material": "amorphous In₂O₃ on Si", "family": "amorphous insulators on silicon, germanium and other cubic channels", "design": {"channel": "Si", "host": "In", "guest": null, "share": 0.2, "nitrogen": 0}, "what": "one periodic stack of amorphous In₂O₃ and Si(001), with two interfaces", "formula": "In52O94Si88", "method": "A stack is periodic, with two abrupt interfaces on Si(001), and has no native oxide, interlayer, hydrogen or fixed charge. The insulator has just enough extra anions to take the electrons of the faces' cut bonds. The insulator was melted and quenched between the faces by the learned potential PET-MAD, with every mass set to 25 u, under restraints that keep the channel whole, its back bonds free of anions, the anions apart and the film unpolarised. Then r²SCAN relaxed it for up to about eight steps at one k-point, with the channel's inner planes held, and lined up the two sides by the potentials at their atoms. The insulator's edges are medians over 6 cells of the glass alone, which PET-MAD quenched and r²SCAN relaxed. They are from PBE0 with 1/ε∞ of exact exchange, in one snapshot of PET-MAD's zero-point and 300 K vibrations. The channel's edges are HSE06's at r²SCAN's lattice, with the valence edge raised as spin–orbit coupling raises r²SCAN's. The code is our DFT code, but for the channel's lattice and spin–orbit shift and the glass's ε∞, which are VASP's.", "check_against_measurements": {"summary": "This method failed its check, against internal photoemission from one group on 12 channels and photoemission from seven groups on silicon. Between channels, a change in the insulator's conduction edge over the channel's valence edge was 0.68 eV off (root mean square), where 0.5 was allowed and predicting no change gives 0.70. A change of insulator was 0.69 eV off for electrons, against 0.64, and 0.87 for holes, against 0.92. Without silica, both were about twice as far off as predicting no change. Against internal photoemission, the conduction edges of insulators other than silica lay 0.5 eV too low on silicon, on average, and 0.5 eV too high on germanium. Barriers for holes were 0.7 eV too high on average, and Al₂O₃'s and HfO₂'s on silicon 0.9 to 2.3 eV too high. Nine of the alloy channels weren't compared, SiGe among them. The channel's gap, which the barrier for electrons subtracts, is unchecked, as are the density, the permittivity and the bonds.", "properties": {}}, "caveats": ["The potential feels no long-range field, and it sets where the ions near the interface end up, and so the interface's dipole. Melting eight pairs again in r²SCAN moved their mean barriers by up to 0.7 eV, and the standard errors leave that out.", "A stack has a gap if r²SCAN gives it over 0.3 eV at its one k-point. The others are averaged in, and the mean is unsound if they are the majority.", "By our own rule, a cell is partly crystallised if its cations' strongest Bragg peak is over half a perfect crystal's. Glassy ones have 0.15 to 0.4 of it, and some lie between.", "The hybrid's gaps of these glasses can miss those of real films by about 2 eV either way. Silica's is 9.9 eV against a measured 8.9 (Afanas'ev and Stesmans, 2000)."], "this_stack": {"electron_barrier_ev": -1.598, "hole_barrier_ev": 2.834, "r2scan_gap_at_one_k_point_ev": 0.397}, "mean_of_all_stacks": {"electron_barrier_ev": null, "hole_barrier_ev": null, "percent_with_a_gap": 20.0}, "partly_crystallised": false, "strongest_bragg_peak_of_the_cations": 0.207, "mean_atom_of_the_channel_faces": {"bonds_to_insulator_anions": 2.188, "bonds_to_insulator_cations": 0.0, "bonds_along_the_face": 0.0, "share_with_under_four_bonds": 0.0}, "largest_force_left_ev_angstrom": 1.029, "quench_ps": 14.1, "structure_from_learned_potential": {"lattice_angstrom": [[10.88, 0.0, 0.0], [0.0, 10.88, 0.0], [0.0, 0.0, 32.662]], "sites_fractional": [["Si", 0.958, 0.0003, 0.4336], ["Si", 0.2725, 0.2686, 0.4198], ["Si", 0.0228, 0.5309, 0.4179], ["Si", 0.233, 0.7357, 0.4148], ["Si", 0.5302, 0.0296, 0.4231], ["Si", 0.7344, 0.2397, 0.4125], ["Si", 0.4845, 0.4713, 0.4172], ["Si", 0.7666, 0.7727, 0.422], ["Si", 0.1265, 0.3767, 0.3782], ["Si", 0.3779, 0.123, 0.3781], ["Si", 0.1177, 0.8824, 0.3768], ["Si", 0.3772, 0.6214, 0.3762], ["Si", 0.621, 0.3736, 0.3711], ["Si", 0.8817, 0.1236, 0.3758], ["Si", 0.6224, 0.8762, 0.3793], ["Si", 0.8746, 0.6326, 0.3767], ["Si", 0.003, 0.252, 0.3347], ["Si", 0.2495, 0.9996, 0.3353], ["Si", 0.0017, 0.7545, 0.3337], ["Si", 0.2501, 0.4996, 0.334], ["Si", 0.4957, 0.2454, 0.3323], ["Si", 0.7507, 0.9982, 0.335], ["Si", 0.5006, 0.751, 0.3353], ["Si", 0.7518, 0.5036, 0.3338], ["Si", 0.125, 0.125, 0.2915], ["Si", 0.375, 0.375, 0.2915], ["Si", 0.125, 0.625, 0.2915], ["Si", 0.375, 0.875, 0.2915], ["Si", 0.625, 0.125, 0.2915], ["Si", 0.875, 0.375, 0.2915], ["Si", 0.625, 0.625, 0.2915], ["Si", 0.875, 0.875, 0.2915], ["Si", 0.0, 0.0, 0.2498], ["Si", 0.25, 0.25, 0.2498], ["Si", 0.0, 0.5, 0.2498], ["Si", 0.25, 0.75, 0.2498], ["Si", 0.5, 0.0, 0.2498], ["Si", 0.75, 0.25, 0.2498], ["Si", 0.5, 0.5, 0.2498], ["Si", 0.75, 0.75, 0.2498], ["Si", 0.125, 0.375, 0.2082], ["Si", 0.375, 0.125, 0.2082], ["Si", 0.125, 0.875, 0.2082], ["Si", 0.375, 0.625, 0.2082], ["Si", 0.625, 0.375, 0.2082], ["Si", 0.875, 0.125, 0.2082], ["Si", 0.625, 0.875, 0.2082], ["Si", 0.875, 0.625, 0.2082], ["Si", 0.0, 0.25, 0.1665], ["Si", 0.25, 0.0, 0.1665], ["Si", 0.0, 0.75, 0.1665], ["Si", 0.25, 0.5, 0.1665], ["Si", 0.5, 0.25, 0.1665], ["Si", 0.75, 0.0, 0.1665], ["Si", 0.5, 0.75, 0.1665], ["Si", 0.75, 0.5, 0.1665], ["Si", 0.125, 0.125, 0.1249], ["Si", 0.375, 0.375, 0.1249], ["Si", 0.125, 0.625, 0.1249], ["Si", 0.375, 0.875, 0.1249], ["Si", 0.625, 0.125, 0.1249], ["Si", 0.875, 0.375, 0.1249], ["Si", 0.625, 0.625, 0.1249], ["Si", 0.875, 0.875, 0.1249], ["Si", 0.002, 0.0038, 0.0826], ["Si", 0.2529, 0.2441, 0.0831], ["Si", 0.9966, 0.5042, 0.0814], ["Si", 0.2489, 0.7474, 0.0821], ["Si", 0.5028, 0.0002, 0.0833], ["Si", 0.7462, 0.2539, 0.0808], ["Si", 0.5036, 0.4977, 0.0806], ["Si", 0.7564, 0.7409, 0.083], ["Si", 0.1364, 0.381, 0.0456], ["Si", 0.3834, 0.1276, 0.0396], ["Si", 0.1288, 0.8809, 0.0405], ["Si", 0.3695, 0.6169, 0.0397], ["Si", 0.6298, 0.3801, 0.0335], ["Si", 0.8733, 0.1261, 0.0409], ["Si", 0.6259, 0.8649, 0.045], ["Si", 0.8707, 0.6202, 0.0351], ["Si", 0.9527, 0.2326, 0.9834], ["Si", 0.2873, 0.9749, 0.0005], ["Si", 0.9758, 0.7874, 0.9999], ["Si", 0.2594, 0.4732, 0.9968], ["Si", 0.4735, 0.2731, 0.9935], ["Si", 0.7578, 0.9781, 0.0041], ["Si", 0.4872, 0.7602, 0.0022], ["Si", 0.7808, 0.4557, 0.9795], ["O", 0.6774, 0.1804, 0.525], ["In", 0.7055, 0.7285, 0.5415], ["O", 0.5601, 0.5085, 0.4576], ["In", 0.9283, 0.1758, 0.7492], ["O", 0.3514, 0.0011, 0.6409], ["O", 0.8197, 0.302, 0.7835], ["In", 0.9339, 0.6971, 0.833], ["In", 0.2642, 0.3689, 0.5992], ["O", 0.5207, 0.8199, 0.8516], ["O", 0.7426, 0.9148, 0.5346], ["O", 0.3768, 0.2868, 0.6432], ["O", 0.1152, 0.3509, 0.6405], ["O", 0.6309, 0.2816, 0.7178], ["O", 0.786, 0.3263, 0.4503], ["O", 0.9601, 0.6092, 0.6221], ["O", 0.0961, 0.059, 0.6434], ["O", 0.6302, 0.2557, 0.6045], ["O", 0.4794, 0.6746, 0.7652], ["O", 0.6764, 0.0325, 0.9676], ["In", 0.2685, 0.198, 0.5205], ["O", 0.2871, 0.7713, 0.8999], ["O", 0.7386, 0.4385, 0.5275], ["O", 0.271, 0.5156, 0.8373], ["O", 0.8598, 0.3801, 0.6316], ["In", 0.7108, 0.4958, 0.8911], ["O", 0.971, 0.3759, 0.5483], ["O", 0.6983, 0.3753, 0.9437], ["O", 0.1312, 0.6298, 0.4299], ["O", 0.0987, 0.2359, 0.9732], ["O", 0.5659, 0.4833, 0.6743], ["In", 0.2076, 0.6931, 0.8495], ["O", 0.5065, 0.7472, 0.538], ["In", 0.1968, 0.8583, 0.5018], ["In", 0.6185, 0.6936, 0.8137], ["O", 0.895, 0.1806, 0.9397], ["O", 0.4546, 0.72, 0.661], ["In", 0.7496, 0.5115, 0.4681], ["O", 0.2644, 0.9895, 0.7933], ["O", 0.1887, 0.2915, 0.794], ["O", 0.5935, 0.076, 0.6648], ["O", 0.179, 0.806, 0.6143], ["O", 0.052, 0.583, 0.8726], ["O", 0.6338, 0.1384, 0.4283], ["In", 0.3468, 0.5321, 0.7773], ["O", 0.0643, 0.8277, 0.8588], ["O", 0.6881, 0.3417, 0.8545], ["In", 0.8488, 0.2592, 0.5092], ["In", 0.0715, 0.5164, 0.5178], ["In", 0.7292, 0.0787, 0.5802], ["O", 0.4806, 0.9414, 0.7276], ["In", 0.2362, 0.0397, 0.6919], ["O", 0.9632, 0.4994, 0.4636], ["In", 0.1762, 0.3038, 0.7287], ["O", 0.9867, 0.3578, 0.7225], ["O", 0.8276, 0.5702, 0.7009], ["In", 0.502, 0.9397, 0.5275], ["O", 0.5056, 0.4989, 0.5619], ["In", 0.8209, 0.7157, 0.6544], ["O", 0.2155, 0.2127, 0.4618], ["In", 0.9984, 0.4793, 0.6681], ["In", 0.5203, 0.5763, 0.6202], ["O", 0.4359, 0.1033, 0.8545], ["O", 0.9717, 0.8207, 0.783], ["In", 0.7226, 0.2748, 0.659], ["O", 0.8516, 0.8917, 0.4325], ["O", 0.069, 0.9104, 0.5494], ["In", 0.5953, 0.9983, 0.8362], ["In", 0.5167, 0.8986, 0.6641], ["O", 0.3772, 0.3725, 0.4315], ["In", 0.6147, 0.6178, 0.7162], ["O", 0.0422, 0.7618, 0.9538], ["O", 0.1268, 0.6079, 0.6945], ["O", 0.1397, 0.0548, 0.8815], ["O", 0.523, 0.554, 0.8779], ["O", 0.1791, 0.6775, 0.5301], ["In", 0.204, 0.9897, 0.5937], ["O", 0.1892, 0.5229, 0.9565], ["In", 0.579, 0.3314, 0.5452], ["In", 0.0213, 0.574, 0.9357], ["O", 0.2323, 0.706, 0.7848], ["O", 0.9068, 0.1298, 0.5563], ["O", 0.3676, 0.3767, 0.9825], ["In", 0.4037, 0.4045, 0.8683], ["In", 0.8628, 0.4772, 0.7555], ["O", 0.9025, 0.1024, 0.4682], ["In", 0.8111, 0.8684, 0.746], ["O", 0.3078, 0.9897, 0.5344], ["O", 0.7015, 0.6389, 0.6035], ["In", 0.6073, 0.086, 0.7286], ["O", 0.8055, 0.0496, 0.7224], ["In", 0.3576, 0.8433, 0.7615], ["O", 0.7638, 0.6445, 0.8531], ["In", 0.3549, 0.6021, 0.5434], ["In", 0.018, 0.7547, 0.5838], ["In", 0.1417, 0.8915, 0.9172], ["O", 0.8688, 0.8865, 0.9876], ["O", 0.3191, 0.5611, 0.6113], ["O", 0.0948, 0.1236, 0.7256], ["O", 0.6771, 0.53, 0.7731], ["In", 0.6278, 0.335, 0.7912], ["O", 0.4873, 0.9877, 0.4676], ["In", 0.4501, 0.338, 0.6975], ["In", 0.095, 0.4212, 0.8302], ["O", 0.499, 0.2094, 0.9471], ["In", 0.0004, 0.23, 0.6052], ["O", 0.6838, 0.7906, 0.6967], ["O", 0.9089, 0.3779, 0.9871], ["O", 0.3857, 0.8656, 0.9887], ["O", 0.8986, 0.6544, 0.5415], ["In", 0.9173, 0.9726, 0.5171], ["O", 0.8742, 0.8622, 0.6159], ["O", 0.9419, 0.8278, 0.6996], ["O", 0.3103, 0.4461, 0.7232], ["O", 0.547, 0.7061, 0.9602], ["O", 0.3446, 0.1855, 0.7273], ["O", 0.7389, 0.703, 0.4661], ["O", 0.2504, 0.0192, 0.953], ["In", 0.9304, 0.9854, 0.6619], ["O", 0.9831, 0.3209, 0.869], ["O", 0.414, 0.2381, 0.5579], ["O", 0.4423, 0.3674, 0.8039], ["O", 0.2333, 0.8478, 0.7101], ["O", 0.7241, 0.0884, 0.8735], ["In", 0.8396, 0.2153, 0.8443], ["O", 0.0539, 0.9358, 0.4672], ["O", 0.8417, 0.1346, 0.6359], ["O", 0.2991, 0.789, 0.4552], ["In", 0.6956, 0.1793, 0.9299], ["In", 0.2587, 0.6946, 0.6568], ["O", 0.9423, 0.0929, 0.8074], ["O", 0.1748, 0.1857, 0.5758], ["In", 0.087, 0.2192, 0.9099], ["In", 0.0902, 0.9843, 0.82], ["O", 0.9979, 0.5518, 0.7925], ["In", 0.8416, 0.4999, 0.5805], ["O", 0.2698, 0.29, 0.8923], ["O", 0.2406, 0.4287, 0.5359], ["In", 0.0848, 0.7422, 0.7367], ["In", 0.3543, 0.169, 0.7961], ["O", 0.8294, 0.5567, 0.9416], ["O", 0.5573, 0.9896, 0.5869], ["In", 0.4679, 0.1432, 0.6147], ["In", 0.3562, 0.1258, 0.9104], ["O", 0.6925, 0.8661, 0.7949], ["In", 0.4717, 0.7282, 0.9047], ["O", 0.5699, 0.1389, 0.7887]]}, "structure_after_r2scan": {"lattice_angstrom": [[10.88, 0.0, 0.0], [0.0, 10.88, 0.0], [0.0, 0.0, 32.662]], "sites_fractional": [["Si", 0.947, 0.0049, 0.4367], ["Si", 0.2656, 0.2689, 0.4178], ["Si", 0.019, 0.5274, 0.4158], ["Si", 0.2408, 0.7177, 0.4182], ["Si", 0.5233, 0.029, 0.4226], ["Si", 0.7307, 0.2324, 0.4123], ["Si", 0.483, 0.4633, 0.4172], ["Si", 0.7666, 0.772, 0.4225], ["Si", 0.1221, 0.3755, 0.3769], ["Si", 0.3771, 0.1251, 0.3783], ["Si", 0.1379, 0.8683, 0.3794], ["Si", 0.3807, 0.6162, 0.3758], ["Si", 0.6224, 0.3708, 0.371], ["Si", 0.8809, 0.1163, 0.3767], ["Si", 0.6213, 0.8758, 0.3809], ["Si", 0.8733, 0.635, 0.3765], ["Si", 0.0001, 0.2483, 0.3347], ["Si", 0.2504, 0.002, 0.336], ["Si", 0.0018, 0.7573, 0.3348], ["Si", 0.2487, 0.4984, 0.3337], ["Si", 0.4953, 0.2449, 0.332], ["Si", 0.7482, 0.9953, 0.3353], ["Si", 0.5014, 0.7509, 0.3355], ["Si", 0.7516, 0.5034, 0.3337], ["Si", 0.125, 0.125, 0.2915], ["Si", 0.375, 0.375, 0.2915], ["Si", 0.125, 0.625, 0.2915], ["Si", 0.375, 0.875, 0.2915], ["Si", 0.625, 0.125, 0.2915], ["Si", 0.875, 0.375, 0.2915], ["Si", 0.625, 0.625, 0.2915], ["Si", 0.875, 0.875, 0.2915], ["Si", 0.0, 0.0, 0.2498], ["Si", 0.25, 0.25, 0.2498], ["Si", 0.0, 0.5, 0.2498], ["Si", 0.25, 0.75, 0.2498], ["Si", 0.5, 0.0, 0.2498], ["Si", 0.75, 0.25, 0.2498], ["Si", 0.5, 0.5, 0.2498], ["Si", 0.75, 0.75, 0.2498], ["Si", 0.125, 0.375, 0.2082], ["Si", 0.375, 0.125, 0.2082], ["Si", 0.125, 0.875, 0.2082], ["Si", 0.375, 0.625, 0.2082], ["Si", 0.625, 0.375, 0.2082], ["Si", 0.875, 0.125, 0.2082], ["Si", 0.625, 0.875, 0.2082], ["Si", 0.875, 0.625, 0.2082], ["Si", 0.0, 0.25, 0.1665], ["Si", 0.25, 0.0, 0.1665], ["Si", 0.0, 0.75, 0.1665], ["Si", 0.25, 0.5, 0.1665], ["Si", 0.5, 0.25, 0.1665], ["Si", 0.75, 0.0, 0.1665], ["Si", 0.5, 0.75, 0.1665], ["Si", 0.75, 0.5, 0.1665], ["Si", 0.125, 0.125, 0.1249], ["Si", 0.375, 0.375, 0.1249], ["Si", 0.125, 0.625, 0.1249], ["Si", 0.375, 0.875, 0.1249], ["Si", 0.625, 0.125, 0.1249], ["Si", 0.875, 0.375, 0.1249], ["Si", 0.625, 0.625, 0.1249], ["Si", 0.875, 0.875, 0.1249], ["Si", 0.9993, 0.005, 0.0835], ["Si", 0.2535, 0.2464, 0.0853], ["Si", 0.9969, 0.5013, 0.0801], ["Si", 0.2467, 0.7508, 0.0828], ["Si", 0.5017, 0.0014, 0.0833], ["Si", 0.7395, 0.2585, 0.0822], ["Si", 0.5016, 0.5005, 0.0804], ["Si", 0.754, 0.7437, 0.0819], ["Si", 0.1362, 0.3713, 0.0437], ["Si", 0.3775, 0.1289, 0.0413], ["Si", 0.1255, 0.8834, 0.0412], ["Si", 0.3705, 0.6268, 0.0405], ["Si", 0.6246, 0.3808, 0.033], ["Si", 0.861, 0.1241, 0.0451], ["Si", 0.6235, 0.8698, 0.0438], ["Si", 0.8707, 0.6221, 0.0337], ["Si", 0.9542, 0.237, 0.994], ["Si", 0.2796, 0.9812, 0.0013], ["Si", 0.9733, 0.7937, 0.0003], ["Si", 0.2587, 0.4852, 0.0005], ["Si", 0.4626, 0.2764, 0.9963], ["Si", 0.7559, 0.9856, 0.004], ["Si", 0.4821, 0.7691, 0.0023], ["Si", 0.7757, 0.4612, 0.9804], ["O", 0.6668, 0.1942, 0.5262], ["In", 0.6781, 0.7085, 0.5346], ["O", 0.5559, 0.4942, 0.4588], ["In", 0.9091, 0.1796, 0.7464], ["O", 0.3313, 0.0239, 0.6369], ["O", 0.8051, 0.3113, 0.7793], ["In", 0.9298, 0.7057, 0.8312], ["In", 0.2492, 0.3919, 0.5934], ["O", 0.5164, 0.8413, 0.8544], ["O", 0.697, 0.8978, 0.5271], ["O", 0.3565, 0.3129, 0.6395], ["O", 0.0969, 0.3772, 0.6319], ["O", 0.6034, 0.3028, 0.7178], ["O", 0.7853, 0.3146, 0.4507], ["O", 0.9461, 0.6249, 0.6194], ["O", 0.0789, 0.0836, 0.6406], ["O", 0.611, 0.2838, 0.6035], ["O", 0.4706, 0.6917, 0.7638], ["O", 0.6859, 0.049, 0.9664], ["In", 0.2599, 0.1937, 0.5168], ["O", 0.2773, 0.7872, 0.8992], ["O", 0.7205, 0.462, 0.5266], ["O", 0.2665, 0.5331, 0.8366], ["O", 0.8427, 0.3974, 0.6321], ["In", 0.705, 0.511, 0.8901], ["O", 0.9523, 0.3785, 0.547], ["O", 0.6951, 0.3802, 0.942], ["O", 0.1303, 0.6196, 0.4311], ["O", 0.0954, 0.2658, 0.0078], ["O", 0.5448, 0.5026, 0.6722], ["In", 0.202, 0.712, 0.8474], ["O", 0.4824, 0.7504, 0.5374], ["In", 0.1817, 0.8736, 0.4961], ["In", 0.6067, 0.7082, 0.8159], ["O", 0.9509, 0.1692, 0.9498], ["O", 0.4341, 0.7452, 0.6529], ["In", 0.7469, 0.5024, 0.4645], ["O", 0.2667, 0.0055, 0.7926], ["O", 0.1759, 0.2876, 0.7999], ["O", 0.5745, 0.1044, 0.6615], ["O", 0.1537, 0.8313, 0.6126], ["O", 0.0495, 0.6, 0.8737], ["O", 0.6317, 0.133, 0.4297], ["In", 0.3361, 0.553, 0.7759], ["O", 0.0585, 0.8482, 0.8537], ["O", 0.6785, 0.362, 0.8509], ["In", 0.8439, 0.2545, 0.5101], ["In", 0.0497, 0.5286, 0.516], ["In", 0.7048, 0.1133, 0.5867], ["O", 0.4597, 0.9593, 0.72], ["In", 0.223, 0.0578, 0.69], ["O", 0.9526, 0.4954, 0.4605], ["In", 0.1602, 0.311, 0.7359], ["O", 0.9787, 0.3693, 0.7204], ["O", 0.8181, 0.5861, 0.6999], ["In", 0.4974, 0.9425, 0.5265], ["O", 0.4771, 0.507, 0.5604], ["In", 0.806, 0.732, 0.6488], ["O", 0.2025, 0.2164, 0.4592], ["In", 0.9875, 0.4947, 0.6667], ["In", 0.4994, 0.5947, 0.617], ["O", 0.4294, 0.1224, 0.8569], ["O", 0.9364, 0.8065, 0.7763], ["In", 0.6998, 0.3028, 0.66], ["O", 0.8573, 0.882, 0.4393], ["O", 0.0478, 0.9224, 0.5404], ["In", 0.5846, 0.014, 0.8356], ["In", 0.5041, 0.9202, 0.6567], ["O", 0.3717, 0.3699, 0.4306], ["In", 0.6108, 0.6285, 0.7153], ["O", 0.037, 0.7721, 0.9535], ["O", 0.1124, 0.6276, 0.6907], ["O", 0.1415, 0.0716, 0.8816], ["O", 0.523, 0.5827, 0.8732], ["O", 0.1534, 0.6963, 0.5292], ["In", 0.1848, 0.0076, 0.5901], ["O", 0.178, 0.5293, 0.9614], ["In", 0.564, 0.35, 0.5413], ["In", 0.0176, 0.5844, 0.9362], ["O", 0.2192, 0.7243, 0.7819], ["O", 0.8838, 0.1301, 0.5608], ["O", 0.3625, 0.3841, 0.9849], ["In", 0.4035, 0.4197, 0.8677], ["In", 0.8585, 0.4902, 0.755], ["O", 0.9064, 0.0863, 0.4769], ["In", 0.7856, 0.8759, 0.7417], ["O", 0.2946, 0.9957, 0.532], ["O", 0.6856, 0.6465, 0.5996], ["In", 0.5837, 0.1043, 0.7262], ["O", 0.7774, 0.0607, 0.723], ["In", 0.3474, 0.8582, 0.7575], ["O", 0.7607, 0.6603, 0.8525], ["In", 0.3325, 0.6205, 0.5391], ["In", 0.0128, 0.7596, 0.5775], ["In", 0.1301, 0.9046, 0.916], ["O", 0.8667, 0.8931, 0.9884], ["O", 0.2957, 0.5848, 0.6071], ["O", 0.0822, 0.1296, 0.7275], ["O", 0.6724, 0.5469, 0.7723], ["In", 0.6153, 0.3545, 0.7878], ["O", 0.4681, 0.9949, 0.4666], ["In", 0.4231, 0.3605, 0.6956], ["In", 0.0937, 0.4323, 0.8347], ["O", 0.4819, 0.2077, 0.9506], ["In", 0.9874, 0.2439, 0.6043], ["O", 0.6666, 0.8019, 0.6906], ["O", 0.8988, 0.3754, 0.9879], ["O", 0.3808, 0.8753, 0.9882], ["O", 0.8915, 0.654, 0.5375], ["In", 0.8699, 0.9646, 0.527], ["O", 0.8618, 0.8782, 0.6071], ["O", 0.9219, 0.8458, 0.6938], ["O", 0.2837, 0.4591, 0.7248], ["O", 0.5397, 0.7139, 0.9602], ["O", 0.3289, 0.2022, 0.7256], ["O", 0.7259, 0.6935, 0.4636], ["O", 0.2347, 0.0301, 0.9551], ["In", 0.9163, 0.9972, 0.6555], ["O", 0.9637, 0.3351, 0.8694], ["O", 0.4007, 0.2506, 0.5535], ["O", 0.4302, 0.384, 0.8002], ["O", 0.2162, 0.8654, 0.707], ["O", 0.714, 0.108, 0.8731], ["In", 0.8258, 0.2326, 0.8408], ["O", 0.0859, 0.9513, 0.4435], ["O", 0.8235, 0.1565, 0.6394], ["O", 0.2979, 0.7692, 0.4604], ["In", 0.6667, 0.1933, 0.9281], ["In", 0.2415, 0.7172, 0.6531], ["O", 0.9337, 0.1055, 0.8066], ["O", 0.1576, 0.1966, 0.5705], ["In", 0.075, 0.2369, 0.9091], ["In", 0.0947, 0.0182, 0.8201], ["O", 0.9922, 0.5497, 0.795], ["In", 0.8283, 0.5087, 0.5798], ["O", 0.2468, 0.3128, 0.8956], ["O", 0.2214, 0.4507, 0.5314], ["In", 0.0673, 0.7609, 0.7325], ["In", 0.3532, 0.1858, 0.7974], ["O", 0.8273, 0.5593, 0.9414], ["O", 0.5425, 0.0069, 0.5868], ["In", 0.4453, 0.1672, 0.6123], ["In", 0.3351, 0.1449, 0.9102], ["O", 0.6674, 0.8813, 0.7917], ["In", 0.4626, 0.7445, 0.9053], ["O", 0.5551, 0.1523, 0.7877]]}, "definitions": "The barrier for holes is the channel's valence edge less the insulator's, and that for electrons is the insulator's conduction edge less the channel's. By our own rule, the glass's valence edge passes over one filled level for every 20 anions, which in oxides usually puts it 0.2 to 0.7 eV under the highest, and with nitrogen can put it further. Its conduction edge passes over up to as many empty levels that are spread over fewer than ten atoms.", "notes_on_the_results": {"why_null": "Most of this design's stacks have no gap, so charge can cross their interfaces and pin the line-up. The mean barriers are left null, as are those of each stack with no gap."}, "run_times": ["r²SCAN and HSE06 on the channel's crystal in our DFT code (8 atoms): 26 s on 16 vCPUs (Intel Xeon).", "melt, quench and vibrations of the glass with PET-MAD, 6 runs (115 atoms): 1,498 to 3,510 s each on 4 vCPUs (AMD EPYC, Intel Xeon).", "r²SCAN relaxation of the glass in our DFT code, 6 runs (115 atoms): 99 to 531 s each on 16 vCPUs (AMD EPYC, Intel Xeon).", "levels of the glass in our DFT code, once with HSE06 and twice with dielectric-dependent PBE0, 6 runs (115 atoms): 359 to 813 s each on 16 vCPUs (AMD EPYC, Intel Xeon).", "melt and quench of the insulator on the channel with PET-MAD, 10 runs (234 atoms): 618 to 1,409 s each on 16 vCPUs (AMD EPYC, Intel Xeon).", "r²SCAN relaxation of the stack in our DFT code, 10 runs (234 atoms): 127 to 405 s each on 16 vCPUs (AMD EPYC, Intel Xeon)."]}